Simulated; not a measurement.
{"formula": "Zr5Ge3", "space_group": "P6_3/mcm", "property": "relaxed structure and ground state", "method": {"name": "revPBE", "program": "dft", "in_general": "The crystal is relaxed with density functional theory in a plane-wave PAW code, using revPBE, a GGA functional, with spin. DFT starts from a learned potential's guess (PET-MAD or PET-OMat) where that lies near the starting structure, and from the starting structure too where the guess goes far. A few collinear magnetic orders are tried wherever a moment survives, and the relaxation keeps the starting symmetry unless such an order lowers it. All this is at 0 K, for perfectly ordered crystals, without zero-point energy, spin–orbit coupling, a Hubbard U or long-range dispersion forces."}, "structure": {"cell": {"a": 8.132, "c": 5.658}, "sites": [["Zr", "4d", "1/3", "2/3", 0], ["Zr", "6g", 0.2536, 0, 0.25], ["Ge", "6g", 0.6117, 0, 0.25]], "relaxed_in": "revPBE", "starting_structure": "a calculated one from the Materials Project", "before_relaxation": {"space_group": "P6_3/mcm", "cell": {"a": 8.077, "c": 5.62}, "sites": [["Zr", "4d", "1/3", "2/3", 0], ["Zr", "6g", 0.2541, 0, 0.25], ["Ge", "6g", 0.6119, 0, 0.25]]}}, "values": {"volume_Å3_per_atom": 20.25, "density_g_per_cm3": 6.91, "formation_energy_eV_per_atom": -0.79, "band_gap_eV": 0.0, "magnetic_order": "none"}, "notes_on_the_results": {"notes": ["Relaxed Zr₅Ge₃: space group P6_3/mcm, 16 atoms in the primitive cell, 20.25 Å³ per atom, 6.91 g/cm³", "Neighbours: Zr1 has 8 Zr (2 at 2.83 and 6 at 3.39 Å) and 6 Ge at 2.89 Å. Zr2 has 5 Ge (2 at 2.78, 1 at 2.91 and 2 at 3.03 Å) and 10 Zr (4 at 3.39, 4 at 3.50 and 2 at 3.57 Å). Ge has 9 Zr at 2.78 to 3.03 Å. The shortest Ge–Ge distance is 3.36 Å.", "Formation energy: −0.790 eV per atom, from hcp Zr (space group P6_3/mmc) and Ge (space group Fd-3m).", "Magnetism: no moments. No lower state came from starting with parallel spins.", "Band gap (revPBE): none, so it is a metal. The density of states at the Fermi level, averaged over about 0.1 eV, is 0.47 per eV per atom."]}, "run_times": {"this_calculation": ["revPBE single point, 5 runs (16 atoms): from 9 s (36 k-points, spin-polarised) to 22 s (324 k-points) on 4 vCPUs (AMD EPYC), summing to 72 s.", "revPBE relaxation, 2 runs (16 atoms): 11 s (324 k-points, 3 steps) and 14 s (175 k-points, 5 steps) on 16 vCPUs.", "revPBE single point with band energies (16 atoms, 175 k-points, bands at 78 k-points): 13 s on 16 vCPUs (AMD EPYC).", "Together these used 15 vCPU-minutes."]}}